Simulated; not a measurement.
{"formula": "CaMgRhIn3", "space_group": "Pmma", "property": "core-level shift in X-ray photoemission", "of": {"line": "Ca 2p", "reference": "calcium, in space group 225"}, "method": {"name": "r²SCAN without spin–orbit coupling, with a core electron lifted to the Fermi level on one atom in a supercell of 48 atoms, and the valence electrons relaxed (ΔSCF). Our own script subtracts the reference crystal's result", "program": "VASP 6.6.1", "known_error": "In our tests on 43 lines of metals it missed the measured shifts by 0.3 eV on average, and Pd's and Pt's in intermetallics were about 0.6 too high."}, "notes": ["A positive shift is a higher binding energy than the reference's. The initial-state part is from the level's depth in the ground state, and the screening part is positive where the hole is screened less well than in the reference. Satellites, vibrations and surfaces are left out.", "The level's depth is from the crystal's own cell, and the screening part from two runs of the supercell with the same settings, with the hole and without. There the hole's atom is a species of its own, and the others may have softer PAW files.", "The reference was calculated at its measured structure."], "structure": {"cell": {"a": 8.848, "b": 4.008, "c": 7.545}, "sites": [["Ca", "2e", 0.25, 0, 0.4039], ["Mg", "2a", 0, 0, 0], ["Rh", "2e", 0.25, 0, 0.8075], ["In", "2f", 0.25, 0.5, 0.0619], ["In", "4j", 0.0575, 0.5, 0.6917]], "relaxed_in": "r²SCAN", "starting_structure": "a guess, made by putting other elements into another crystal's structure, and relaxing or resizing it with learned potentials"}, "values": {"binding_energy_from_the_fermi_level_eV": 345.66, "binding_energy_shift_eV": -0.54, "initial_state_part_eV": -0.85, "screening_part_eV": 0.31, "counted_from": "the Fermi level", "reference_counted_from": "the Fermi level"}, "ground_state": {"method": "r²SCAN", "program": "our DFT code", "energy_above_hull_meV_per_atom": 5, "magnetic_order": "none"}, "run_times": {"this_property": ["VASP, r²SCAN ground state with its core levels, 2 runs: 11 s (1 atom, 17×17×17 k-mesh) and 8.4 min (12 atoms, 360 k-points) on 16 vCPUs.", "VASP, r²SCAN ΔSCF core-level binding energy from a ground state and a core-hole run, 2 runs (3×3×3 k-mesh): 14 min (48 atoms) and 15 min (27 atoms) on 16 vCPUs (AMD EPYC).", "Together these used 10 vCPU-hours.", "Its runs, timed or not, include those on its reference."]}}